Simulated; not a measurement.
{"formula": "Na2Ca3PaTe6", "space_group": "C2/m", "property": "relaxed structure and formation energy", "method": {"name": "r²SCAN+rVV10", "program": "dft", "known_error": "On compounds of Pa to Cm in our tests, with or without rVV10, it missed over 50 measured formation enthalpies by 0.07 to 0.08 eV per atom and 147 volumes by 2.2% on average. Its competing phases and elements may have used any of our builds. Put on one zero, their energies agreed within 0.13 meV per atom in nine of ten, but about one magnetic run in fifty ended in another state."}, "notes": ["A learned potential took the relaxation's first steps, and DFT finished it. No distortion of lower symmetry was looked for, except any that an order of spins or orbitals brings, so the crystal may be unstable against one.", "The values with spin–orbit coupling rest on a further run, with no atom moved and the spins started along c. All the others leave it out. With Pa to Cm we haven't tested the coupling's effect on the formation energy against measurement, and it can differ much between functionals and between programs.", "The hull is built from a list of measured and predicted phases of these elements, in the same method. Most of those were relaxed by a learned potential and then loosely by DFT, which in a few left the potential's cell as it was.", "In our tests the cohesive energies of Th to Cm missed by up to 1 eV per atom.", "A label such as Ca1 counts that element's sites, in the structure's order.", "The formation energy is relative to bcc Na, fcc Ca, tetragonal Pa and trigonal Te.", "Our list of phases has no other structure of this formula, so none was compared.", "Few compounds of Pa have been made, so a missing competing phase is likelier than usual.", "A partly filled 5f shell has several states in r²SCAN, and a calculation can end in one that is up to 0.1 eV per atom above the lowest, with another gap and another ranking of the magnetic orders.", "The moments on protactinium are the spins alone, without the orbital moment, which opposes the spin and is usually as large or larger. The real moments on protactinium, and their order, may be quite different, or they may vanish.", "Protactinium has no stable isotope, so this crystal is radioactive.", "Its gap is called direct or indirect in the zone of the magnetic cell, which is twice as large as the crystal's primitive cell and folds its bands.", "With moments on an open 5f shell, the gap in r²SCAN+rVV10 was typically one to two thirds of HSE06's in our tests, both without spin–orbit coupling, which may narrow them.", "With spin–orbit coupling a gap in r²SCAN+rVV10 is usually too narrow, so it needn't be nearer the real one than the gap without.", "r²SCAN+rVV10 can choose the wrong magnetic order, or give one to a crystal that really has none."], "caution": "Some of these results are doubtful; see the notes after them.", "values": {"formation_energy_eV_per_atom": -1.537, "energy_above_hull_meV_per_atom": 9, "cohesive_energy_eV_per_atom": 4.1, "band_gap_eV": 1.0, "gap_is_direct": true, "least_direct_gap_eV": 1.0, "density_g_per_cm3": 5.05, "volume_Å3_per_atom": 31.84, "magnetic_order": "antiferromagnetic", "kind_of_order_is_decided_in_this_method": true, "net_moment_μB_per_formula_unit": 0.0, "formation_energy_with_spin_orbit_eV_per_atom": -1.529, "band_gap_with_spin_orbit_eV": 0.81, "dimensions_of_bonding": 3, "is_polar": false, "nearest_neighbours_Å": {"Pa–Te": 3.09, "Ca–Te": 3.14, "Na–Te": 3.19}, "neighbours": {"Na": "6 Te (2 at 3.19 and 4 at 3.20 Å) [NaTe₆ octahedron]", "Ca1": "6 Te (4 at 3.14 and 2 at 3.25 Å) [CaTe₆ octahedron]", "Ca2": "6 Te (2 at 3.14, 2 at 3.17 and 2 at 3.21 Å) [CaTe₆ octahedron]", "Pa": "6 Te (2 at 3.09 and 4 at 3.11 Å) [PaTe₆ octahedron]", "Te1": "1 Pa at 3.09 Å, 3 Ca (2 at 3.17 and 1 at 3.25 Å) and 2 Na at 3.19 Å", "Te2": "1 Pa at 3.11 Å, 3 Ca (2 at 3.14 and 1 at 3.21 Å) and 2 Na at 3.20 Å"}, "lowest_mixture_of_other_formulas": [{"formula": "CaTe", "space_group": "Fm-3m", "share_of_atoms": 0.5, "formation_energy_eV_per_atom": -1.927, "structure_is_from": "the Materials Project"}, {"formula": "Na2PaTe3", "space_group": "C2/m", "share_of_atoms": 0.5, "formation_energy_eV_per_atom": -1.164, "structure_is_from": "Alexandria"}], "energy_above_that_mixture_meV_per_atom": 9}, "structure": {"cell": {"a": 7.787, "b": 13.471, "c": 7.733, "beta": 109.62}, "sites": [["Na", "4g", 0, 0.1662, 0], ["Ca", "2c", 0, 0, 0.5], ["Ca", "4h", 0, 0.3314, 0.5], ["Pa", "2b", 0, 0.5, 0], ["Te", "4i", 0.2599, 0, 0.2467], ["Te", "8j", 0.2449, 0.3382, 0.25]], "relaxed_in": "r²SCAN+rVV10", "before_relaxation": {"source": "a calculated one from the Alexandria database", "space_group": "C2/m", "cell": {"a": 7.866, "b": 13.604, "c": 7.786, "beta": 109.74}, "sites": [["Na", "4g", 0, 0.166, 0], ["Ca", "2c", 0, 0, 0.5], ["Ca", "4h", 0, 0.3314, 0.5], ["Pa", "2b", 0, 0.5, 0], ["Te", "4i", 0.2626, 0, 0.2464], ["Te", "8j", 0.2439, 0.3394, 0.2506]]}}, "notes_on_the_results": {"notes": ["Through its 6 Te, Na shares edges with 3 Na, 6 Ca and 3 Pa, and corners with 6 Ca. Through its 6 Te, each Ca shares edges with 4 Na, 6 Ca and 2 Pa, and corners with 4 Na and 2 Pa. Through its 6 Te, Pa shares edges with 6 Na and 6 Ca, and corners with 6 Ca.", "The spins lie 7.7 Å or more apart and hardly couple, so they would be paramagnetic at all but the lowest temperatures.", "Its band edges weren't searched for again with spin–orbit coupling, so its gap with that may be too wide."]}, "run_times": {"relaxation_and_ground_state": ["The learned potential PET-MAD, first guess at the structure, which DFT may not use (12 atoms): 15 s on 4 vCPUs (AMD EPYC).", "r²SCAN+rVV10 single point (12 atoms, 3×3×3 k-mesh, spin-polarised): 95 s on 4 vCPUs (Intel Xeon).", "r²SCAN+rVV10 single point (12 atoms, 5×5×5 k-mesh, spin-polarised): 71 s on 16 vCPUs (Intel Xeon).", "r²SCAN+rVV10 relaxation (12 atoms, 60 k-points, spin-polarised, 4 steps): 30 s on 16 vCPUs (Intel Xeon).", "r²SCAN+rVV10 single point, 10 runs (spin-polarised): from 8 s (12 atoms, 40 k-points, light settings) to 47 s (24 atoms, 60 k-points) on 16 vCPUs (Intel Xeon), summing to 4.0 min.", "r²SCAN+rVV10 single point, 2 runs (12 atoms, 36 k-points, light settings): 15 s and 34 s (spin-polarised) on 4 vCPUs (Intel Xeon).", "r²SCAN+rVV10 single point with band energies, 3 runs (24 atoms, spin-polarised): from 22 s (8 k-points, bands at 11 k-points) to 2.3 min (60 k-points, bands at 62 k-points) on 16 vCPUs (Intel Xeon), summing to 4.5 min.", "r²SCAN+rVV10+SOC single point with band energies (24 atoms, 8 k-points, bands at 11 k-points): 70 s on 16 vCPUs (Intel Xeon).", "Together these used 3.2 vCPU-hours."]}}